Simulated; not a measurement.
{"formula": "NaNiO2", "space_group": "C2/m", "property": "relaxed structure and ground state", "method": {"name": "B3LYP", "program": "dft", "in_general": "The crystal is relaxed with density functional theory in a plane-wave PAW code, using B3LYP, a hybrid functional that was fitted to molecules, with a fifth of exact exchange, with spin. DFT starts from a learned potential's guess (PET-MAD or PET-OMat) where that lies near the starting structure, and from the starting structure too where the guess goes far. A few collinear magnetic orders are tried wherever a moment survives, and the relaxation keeps the starting symmetry unless such an order lowers it. All this is at 0 K, for perfectly ordered crystals, without zero-point energy, spin–orbit coupling, a Hubbard U or long-range dispersion forces. Here r²SCAN relaxes each crystal first and searches its magnetic orders. B3LYP then relaxes it again on a coarser k-mesh, and its energy is corrected to the usual mesh by the change that r²SCAN shows between the two. In HSE06, where we tested it, that leaves an error of about 2 meV per atom in an insulator, and up to 20 in a metal. Where both functionals give a crystal no moments and a gap of over 0.15 eV, and r²SCAN shows that the coarser mesh displaces its structure, that is corrected in the same way.", "caveats": ["Elemental Ni's magnetic order and energy are in doubt, since its d orbitals have several states. In our tests in HSE06, a ferromagnet of lower symmetry lay 0.05 eV per atom below the cubic one that was compared."]}, "notes": ["Elemental Ni's magnetic order and energy are in doubt, since its d orbitals have several states. In our tests in HSE06, a ferromagnet of lower symmetry lay 0.05 eV per atom below the cubic one that was compared."], "values": {"volume_Å3_per_atom": 10.06, "density_g_per_cm3": 4.69, "formation_energy_eV_per_atom": -1.456, "band_gap_eV": 2.37, "least_direct_gap_eV": 2.76, "magnetic_order": "ferromagnetic", "net_spin_moment_μB_per_formula_unit": 1.0, "largest_atomic_spin_moment_μB": 0.84}, "structure": {"cell": {"a": 5.417, "b": 2.833, "c": 5.632, "beta": 111.38}, "sites": [["Na", "2a", 0, 0, 0], ["Ni", "2d", 0, 0.5, 0.5], ["O", "4i", 0.2102, 0, 0.6959]], "relaxed_in": "B3LYP", "starting_structure": "a measured one from the Crystallography Open Database", "before_relaxation": {"space_group": "C2/m", "cell": {"a": 5.33, "b": 2.86, "c": 5.59, "beta": 110.5}, "sites": [["Na", "2a", 0, 0, 0], ["Ni", "2d", 0, 0.5, 0.5], ["O", "4i", 0.222, 0, 0.705]]}}, "measured": ["Measured at an unlisted temperature: a = 5.330 Å, b = 2.860 Å, c = 5.590 Å and β = 110.50° (Dyer et al., Journal of the American Chemical Society 76, 1499, 1954; COD 4124638). The relaxed volume is 0.8% larger. In the measured cell, the relaxed fractional coordinates put every atom within 0.07 Å of its measured place."], "notes_on_the_results": {"notes": ["Relaxed NaNiO₂: space group C2/m, 4 atoms in the primitive cell, 10.06 Å³ per atom, 4.69 g/cm³", "Neighbours: Na has 6 O (4 at 2.33 and 2 at 2.38 Å) [NaO₆ octahedron, angles 75 to 105°]. Ni has 6 O (4 at 1.90 and 2 at 2.22 Å) [NiO₆ octahedron, uneven bonds, angles 83 to 97°]. O has 3 Ni (2 at 1.90 and 1 at 2.22 Å, the nearest two 97° apart) and 3 Na (2 at 2.33 and 1 at 2.38 Å). The shortest Na–Na distance is 2.83 Å, Ni–Ni 2.83 Å and Na–Ni 3.12 Å.", "Formation energy: −1.456 eV per atom, from bcc Na (space group Im-3m), ferromagnetic fcc Ni (space group Fm-3m) and O₂ molecules.", "Magnetism: undecided, since B3LYP can't rank its best parallel and opposed orders. The results here are for the one that is ferromagnetic, with a net moment of 1.00 μB per formula unit (μ₀M = 0.290 T). The moments within atomic spheres, whose radii are about 0.4 of each atom's shortest bond and so grow with it, are Ni 0.84, O 0.06 μB. r²SCAN searched the magnetic orders from 12 collinear starts, and its best with opposed spins was then relaxed in B3LYP, as were parallel spins. In B3LYP it lies 0.6 meV per Ni below them, which is too little to rank them. In r²SCAN itself, the best order with opposed spins lies 0.3 meV per Ni below parallel spins.", "r²SCAN had relaxed the crystal to 9.77 Å³ per atom.", "Band gap (B3LYP): 2.37 eV, indirect, from the zone-boundary point k = (0, 0, 0.5) to a point near k = (0, 0.29, 0.5). Both edges belong to the majority spin. The least direct gap within one spin is 2.76 eV, at a point near k = (0, 0.25, 0.5). On this structure r²SCAN's gap is 0.33 eV, and its least direct gap within one spin is 0.76 eV. Here k is in the reciprocal axes of the conventional cell."]}, "run_times": {"this_calculation": ["r²SCAN single point, 20 runs: from 4 s (4 atoms, 256 k-points, spin-polarised) to 17 s (16 atoms, 96 k-points, spin-polarised, light settings) on 4 vCPUs, summing to 3.4 min.", "r²SCAN single point, 5 runs (spin-polarised): from 4 s (16 atoms, 96 k-points, light settings) to 8 s (8 atoms, 576 k-points) on 16 vCPUs (AMD EPYC), summing to 30 s.", "r²SCAN relaxation, 2 runs (spin-polarised): 12 s (4 atoms, 500 k-points, 7 steps) and 13 s (16 atoms, 288 k-points, 5 steps) on 16 vCPUs (AMD EPYC).", "B3LYP single point, 3 runs (spin-polarised): from 7 s (4 atoms, 192 k-points) to 32 s (16 atoms, 64 k-points) on 16 vCPUs (AMD EPYC), summing to 52 s.", "PBEsol+U single point, 4 runs (spin-polarised): from 3 s (4 atoms, 64 k-points) to 5 s (16 atoms, 20 k-points) on 4 vCPUs (AMD EPYC), summing to 15 s.", "PBEsol+U search for the lowest filling of the orbitals, 2 runs (spin-polarised, light settings): 1 s (4 atoms, 64 k-points) and 4 s (16 atoms, 20 k-points) on 4 vCPUs (AMD EPYC).", "B3LYP single point, 2 runs (spin-polarised): 31 s (4 atoms, 256 k-points) and 3.8 min (16 atoms, 64 k-points) on 16 vCPUs (AMD EPYC).", "B3LYP relaxation, 2 runs (spin-polarised, 8 steps): 51 s (4 atoms, 256 k-points) and 1.9 min (16 atoms, 64 k-points) on 16 vCPUs (AMD EPYC).", "r²SCAN single point with band energies (4 atoms, 980 k-points, bands at 770 k-points, spin-polarised): 16 s on 16 vCPUs (Intel Xeon).", "r²SCAN single point with band energies, 2 runs (4 atoms, 980 k-points, spin-polarised): 8 s (bands at 39 k-points) and 8 s (bands at 15 k-points) on 4 vCPUs (AMD EPYC).", "B3LYP single point with band energies (4 atoms, 192 k-points, bands at 6 k-points, spin-polarised): 10 s on 16 vCPUs (AMD EPYC).", "Together these used 2.7 vCPU-hours."]}}